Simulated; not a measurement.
{"formula": "CrHP2O7·7H2O", "space_group": "P-1", "property": "refractive index and optical absorption", "method": {"name": "r²SCAN+U+rVV10 by independent particles, moved to HSE06's gap, without excitons, local fields, phonons or spin–orbit coupling", "program": "dft", "known_error": "We have no test on magnets, and in our tests on 54 other crystals with direct gaps over 1.2 eV, it missed the refractive index measured below the gap by 3% on average."}, "notes": ["In a magnet one shift for all transitions is crude, and those within an ion's own shell, which colour many such crystals, are missing.", "The onsets share the error of HSE06's gap. In our tests on 44 magnetic insulators of 3d metals, HSE06 missed the measured gap, mostly an edge of absorption, by 0.7 eV on average, and was usually too wide.", "Coordinates of k are in the reciprocal axes of the conventional cell.", "The remaining notes are on the crystal's structure and ground state.", "In our tests on oxides, the gap in r²SCAN with a U missed measured ones by 0.5 eV on average, and was about as often too wide as too narrow.", "r²SCAN+U+rVV10 can choose the wrong magnetic order, or give one to a crystal that really has none."], "caution": "The crystal's structure or ground state is in some doubt; see the notes after the results.", "values": {"refractive_index_at_long_wavelengths": 1.54, "electronic_permittivity": 2.38, "refractive_index_at_589_nm": 1.55, "refractive_index_at_589_nm_by_polarisation": {"at 55° from b": 1.54, "at 41° from c": 1.55, "at 20° from a": 1.57}, "birefringence_at_long_wavelengths": 0.023, "birefringence_at_589_nm": 0.025, "abbe_number": 73, "onset_of_direct_absorption_at_1_per_μm_eV": 5.8, "onset_above_band_gap_eV": 0.09, "onset_of_direct_absorption_at_10_per_μm_eV": 7.17, "direct_absorption_at_589_nm_per_μm": 0, "efficiency_of_an_ideal_solar_cell_0.5_μm_thick_by_direct_absorption_percent": 0.0}, "structure": {"cell": {"a": 6.926, "b": 8.735, "c": 10.513, "alpha": 68.21, "beta": 88.3, "gamma": 68.41}, "sites": [["Cr", "2i", 0.2247, 0.0822, 0.2313], ["H", "2i", 0.0781, 0.2649, 0.8263], ["H", "2i", 0.1142, 0.0843, 0.8156], ["H", "2i", 0.1758, 0.2779, 0.5993], ["H", "2i", 0.158, 0.2693, 0.4524], ["H", "2i", 0.2263, 0.8574, 0.4738], ["H", "2i", 0.2127, 0.405, 0.1036], ["H", "2i", 0.2332, 0.7635, 0.3671], ["H", "2i", 0.2625, 0.5868, 0.2556], ["H", "2i", 0.3003, 0.4709, 0.4151], ["H", "2i", 0.3962, 0.8749, 0.0907], ["H", "2i", 0.4026, 0.2689, 0.0569], ["H", "2i", 0.436, 0.4644, 0.6767], ["H", "2i", 0.4174, 0.1145, 0.8247], ["H", "2i", 0.4417, 0.0853, 0.5877], ["H", "2i", 0.4609, 0.8838, 0.6538], ["P", "2i", 0.2041, 0.674, 0.7203], ["P", "2i", 0.1965, 0.7346, 0.9729], ["O", "2i", -0.0042, 0.1009, 0.1138], ["O", "2i", 0.0338, 0.2524, 0.3056], ["O", "2i", 0.1502, 0.6135, 0.1055], ["O", "2i", 0.1611, 0.1835, 0.7835], ["O", "2i", 0.1771, 0.8798, 0.378], ["O", "2i", 0.2433, 0.2856, 0.5149], ["O", "2i", 0.2848, 0.4974, 0.6952], ["O", "2i", 0.2724, 0.6138, 0.8804], ["O", "2i", 0.2627, 0.29, 0.0917], ["O", "2i", 0.3028, 0.7995, 0.6359], ["O", "2i", 0.3264, 0.5716, 0.3452], ["O", "2i", 0.3729, 0.7897, 0.9899], ["O", "2i", 0.429, 0.9189, 0.1598], ["O", "2i", 0.4582, 0.0387, 0.3593]], "relaxed_in": "r²SCAN+U+rVV10 (U = 1 eV on Cr)", "starting_structure": "a measured one from the Crystallography Open Database"}, "ground_state": {"method": "r²SCAN+U+rVV10", "program": "dft", "energy_above_hull_meV_per_atom": 0, "magnetic_order": "ferromagnetic", "kind_of_order_is_decided_in_this_method": false}, "notes_on_the_results": {"notes": ["Every transition is moved up by 1.64 eV, which makes the least direct gap 5.73 eV, as in HSE06. The band gap in HSE06 is 5.70 eV, and without phonons nothing is absorbed between the two.", "The transition across r²SCAN+U+rVV10's least direct gap, at a point near k = (0.17, 0.6, 0.08), is forbidden or nearly so: its Kane energy 2|p|²/m is under 0.01 eV. The first transition at that point whose mean Kane energy is 1 eV or more lies 2.91 eV higher.", "Some polarisation reaches 1 per μm at 5.75 eV, and each has done so by 6.58 eV. But they don't all reach it at once until 6.77 eV.", "Up to 13 eV, the mean ε₂, smoothed by 0.1 eV, has peaks of 0.83 at 7.9 eV, 1.0 at 8.8 eV and 2.2 at 12.3 eV.", "The remaining notes are on the crystal's structure and ground state.", "The magnetic order is undecided, since the lowest states are too close to rank with confidence.", "The gap depends on the order: in r²SCAN+U+rVV10 and on the same k-points, another state, with opposed spins and no net moment, has a gap that is 0.06 eV wider."]}, "run_times": {"this_property": ["HSE06 single point with band energies (64 atoms, 12 k-points, bands at 10 k-points, spin-polarised): 71 s on 16 vCPUs (AMD EPYC).", "r²SCAN+U+rVV10 single point with independent-particle optics (64 atoms, 90 k-points, 278 bands, k·p interpolation between the k-points, spin-polarised): 4.1 min on 16 vCPUs (AMD EPYC).", "r²SCAN+U+rVV10 single point with independent-particle optics (64 atoms, 90 k-points, 1 k-point for the optics, 102 empty bands, spin-polarised): 2.1 min on 16 vCPUs (AMD EPYC).", "Together these used 2.0 vCPU-hours."]}}